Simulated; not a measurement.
{"step": "CH3CH(CH3)NCHCHN* → CH3CH(CH3)NCHCH* + N*", "face": "NiSi(111)", "about": "Part of a network of reactions for the thermal atomic layer deposition of NiSi on itself. The slab was cut from the crystal at rev-vdW-DF2's lattice (a = 5.156, b = 3.364, c = 5.600 Å), and is 8.2 Å thick, with its lowest 57% of atoms held and Ni and Si outermost. In rev-vdW-DF2 it had the lowest surface energy, by only 1 to 3%, of 39 endings of 9 low-index faces that aren't polar, each in its smallest cell, at chemical potentials midway between those of the film's equilibria with its two neighbouring solids. In rev-vdW-DF2's tests of this slab with Cl, CO and an adatom, a finer k-mesh than the energies' moved an energy of adsorption by up to 0.01 eV (0.8%), a wider cell (where the site was the same) by 0.009 eV (0.7%), and more held layers by 0.03 eV (2.3%), where the percentages are of those energies' mean size.", "method": "Plane-wave PAW DFT in our DFT code. rev-vdW-DF2 made the structures and vibrations, from starts that learned potentials proposed, and r²SCAN+rVV10, optB88-vdW and RPBE are single points on those structures. optB88-vdW is close kin to rev-vdW-DF2, so their agreement shows little, and RPBE has no dispersion, so it binds large fragments too weakly. A star marks what is adsorbed. Each fragment is alone in its cell on a clean face, where a film that grows is crowded and rough. Energies are electronic, with no zero-point energy unless they say so. The slab is Ni42Si48, with its lowest 51 atoms held, in a cell of 1.16 nm² by 25 Å, with a dipole correction. Its k-mesh is 2×2 shifted for structures and 3×3 shifted for energies, which are extrapolated from a Gaussian smearing of 0.2 eV. Each energy had a search for lower electronic states. rev-vdW-DF2's also tested for a magnet, and the other methods have spin only where it found one. Wavenumbers are with the slab held still, so by the reduced mass the stretch of a bond to one of its atoms is too low, by up to about half where that atom is much the lighter. Reactants and products are each at their lowest found, and apart, from runs that aren't among those timed here. Atoms count as bonded within 1.22 times the sum of their covalent radii plus 0.1 Å, and hollows of different stacking aren't told apart.", "search": "The learned potential PET-MAD began 18 scans and 40 guesses with the bonds half made, and refined the lowest, which it also tried at 24 other places. Another learned potential climbed from 32 copies of the lowest tops. DFT tried 4 of the lowest paths, and a lower one may exist. Moves between sites and conformers are taken to be faster than the step. One calculator jumped between all these structures, which is the likely cause of any warning on its trajectory's energy.", "known_errors": ["Against 15 barriers of small molecules on Ru, Rh, Ir and NiAl, derived from measurements (three are those of functionals that match molecular beams, one of them RPBE), the mean absolute error was 0.41 eV (46% of the mean size) in rev-vdW-DF2, 0.50 (55%) in r²SCAN+rVV10, 0.35 (39%) in optB88-vdW and 0.16 (18%) in RPBE. On average rev-vdW-DF2 put the 7 from the gas 0.56 eV (77%) too low, the 5 splittings on the surface 0.29 eV (31%) too low and the 3 recombinations 0.28 eV (22%) too high. In rev-vdW-DF2, 29 differences between them of over 0.2 eV (0.87 on average) were 58% off, and 86% had the right sign. So rev-vdW-DF2 missed our pass mark (0.2 eV and 25%, with differences under 50% off and 85% right in sign). RPBE met it. Trends between faces are barely tested. No measured case had a halogen, a precursor or a large ligand, or was on Mo or a silicide.", "A random 162 steps were searched again on PET-MAD alone, about three times as hard and from another seed. In rev-vdW-DF2 its top was over 0.1 eV lower (about 14% of a typical barrier) in 24, and that much higher in 11. Only 10 of the lower ones were converged saddles that lead to the products, and those were at most 0.5 eV lower.", "As a test of the program alone, VASP made r²SCAN+rVV10 single points on the same structures for 1099 steps of smaller fragments without spin. Its barriers differed from our DFT code's by a mean 0.004 eV (0.6% of their mean size), and by at most 0.03."], "outcome": "The top is a saddle that was converged on DFT's forces, with a negative curvature along its mode. DFT relaxations from its two sides gave the structures before and after it. Those could stop at 0.05 eV/Å, so either may be a shelf and no true minimum.", "top_above_the_reactants_eV": {"rev-vdW-DF2": 1.08, "r²SCAN+rVV10": 1.08, "optB88-vdW": 1.09, "RPBE": 1.11, "range": "0.03 eV, 3% of their mean size (0.01 eV without RPBE)"}, "reaction_energy_eV": {"rev-vdW-DF2": -0.7, "r²SCAN+rVV10": -0.88, "optB88-vdW": -0.69, "RPBE": -0.64, "range": "0.24 eV, 33% of their mean size (0.19 eV without RPBE)", "signs": "agree"}, "rates": {"about": "By transition-state theory, at kT/h over the highest in free energy of the top and the two sides, with no tunnelling, diffusion or count of equivalent paths. Where two fragments meet, a constant is per site, and is to be multiplied by both coverages. The adsorbate's atoms vibrate harmonically on a rigid slab, with imaginary modes and those under 50 cm⁻¹ raised to that, which understates the entropy of what is loosely bound.", "°C": [200, 300, 400], "forward": {"rev-vdW-DF2_zero_point_change_to_the_top_eV": -0.05, "rev-vdW-DF2_prefactor_over_the_top_at_300_°C_per_s": "5.1e+12", "log10_rate_constant_per_s": {"rev-vdW-DF2": [1.7, 3.6, 5.0], "r²SCAN+rVV10": [1.7, 3.7, 5.0], "optB88-vdW": [1.6, 3.6, 5.0], "RPBE": [1.3, 3.4, 4.8], "range": [0.4, 0.3, 0.2], "range_without_RPBE": [0.1, 0.1, 0.0]}}, "backward": {"rev-vdW-DF2_zero_point_change_to_the_top_eV": -0.03, "rev-vdW-DF2_prefactor_over_the_top_at_300_°C_per_s": "9.7e+12", "log10_rate_constant_per_s": {"rev-vdW-DF2": [-5.7, -2.4, 0.0], "r²SCAN+rVV10": [-7.6, -3.9, -1.4], "optB88-vdW": [-5.7, -2.4, 0.0], "RPBE": [-5.4, -2.2, 0.1], "range": [2.2, 1.7, 1.5], "range_without_RPBE": [1.9, 1.5, 1.4]}}}, "in_rev-vdW-DF2": {"apart": {"CH3CH(CH3)NCHCHN*": "N to 1 Si; N to 2 Si", "CH3CH(CH3)NCHCH*": "C to 2 Si; N to 1 Si", "N*": "N to 3 Si"}, "along_the_path": {"before": {"eV_against_the_top_on_the_structures_mesh": -0.44, "parting_C14–N16_Å": 1.49, "bonded": "N to 1 Si; C to 1 Si; N to 2 Si"}, "top": {"eV_against_the_top_on_the_structures_mesh": 0.0, "parting_C14–N16_Å": 1.96, "bonded": "N to 1 Si; C to 1 Si; N to 2 Si"}, "after": {"eV_against_the_top_on_the_structures_mesh": -1.02, "parting_C14–N16_Å": 3.22, "bonded": "N to 1 Si; C to 1 Si; N to 1 Ni and 2 Si"}}, "at_the_top": {"bonds_to_the_slab_Å": {"N11–Si(s)": [1.81], "C14–Si(s)": [1.89], "N16–Si(s)": [1.74, 1.81]}, "own_bonds_Å": {"C1–C5": 1.53, "C5–C7": 1.53, "C5–N11": 1.5, "N11–C12": 1.35, "C12–C14": 1.41}, "bader_charge_e": -2.68, "bader_charges_e": {"C1": 0.02, "C5": 0.31, "C7": 0.03, "N11": -1.39, "C12": 0.46, "C14": -0.55, "N16": -1.69}, "work_function_eV": {"clean": 4.92, "with_it": 4.03}, "largest_move_of_a_slab_atom_Å": 0.47, "wavenumbers_cm-1": "408i 31 66 105 142 184 209 231 237 300 345 390 444 470 496 603 620 681 810 836 907 916 926 954 1044 1115 1126 1155 1239 1269 1305 1350 1368 1388 1427 1430 1433 1450 1451 2916 2939 2942 3007 3011 3015 3020 3037 3054", "structure_Å": "C1 0.00 0.00 3.53; H2 -0.79 -0.38 4.19; H3 0.30 -0.81 2.85; H4 0.86 0.27 4.16; C5 -0.45 1.22 2.73; H6 0.40 1.57 2.13; C7 -0.91 2.39 3.60; H8 -1.76 2.11 4.25; H9 -0.08 2.72 4.25; H10 -1.21 3.24 2.97; N11 -1.51 0.86 1.73; C12 -2.68 0.38 2.21; H13 -2.70 0.24 3.30; C14 -3.84 0.07 1.48; H15 -4.72 -0.06 2.11; N16 -3.92 -1.72 0.68; Si(s) -1.06 1.13 -0.01; Si(s) -4.21 0.66 -0.27; Si(s) -5.27 -2.35 -0.34; Si(s) -2.49 -1.85 -0.31"}}, "run_times": ["a search for a fragment's poses with the learned potential PET-MAD (106 atoms): 1,418 s on 16 vCPUs (Intel Xeon).", "a search for a step's saddles with the learned potential PET-MAD (106 atoms): 1,750 s on 16 vCPUs (Intel Xeon).", "rev-vdW-DF2 search for a saddle and its ends in our DFT code, with the learned potential PET-MAD choosing the steps, 2 runs (106 atoms): 669 to 1,744 s each on 16 vCPUs (AMD EPYC, Intel Xeon).", "rev-vdW-DF2 relaxation of a slab in our DFT code (90 atoms): 40 s on 16 vCPUs (AMD EPYC).", "rev-vdW-DF2 single point on a slab in our DFT code, with a search for lower electronic states, 3 runs (90 to 106 atoms): 27 to 285 s each on 16 vCPUs (AMD EPYC).", "r²SCAN+rVV10 single point on a slab in our DFT code, with a search for lower electronic states, 2 runs (90 to 106 atoms): 126 s each on 16 vCPUs (AMD EPYC).", "optB88-vdW single point on a slab in our DFT code, with a search for lower electronic states, 2 runs (90 to 106 atoms): 44 to 51 s each on 16 vCPUs (AMD EPYC).", "RPBE single point on a slab in our DFT code, with a search for lower electronic states, 2 runs (90 to 106 atoms): 29 to 104 s each on 16 vCPUs (AMD EPYC, Intel Xeon).", "searches for saddles and their ends with a learned potential, and not DFT (106 atoms): 23 s on one shared H100.", "rev-vdW-DF2 force constants of an adsorbate by finite differences in our DFT code, 3 runs (106 atoms): 387 to 557 s each on 16 vCPUs (AMD EPYC)."]}